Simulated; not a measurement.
{"formula": "ZnSe2O5", "space_group": "C2/c", "property": "Bader charges", "method": {"name": "r²SCAN, with Bader's analysis of the density", "program": "our DFT code", "known_error": "In our tests on over 100 crystals, our DFT code's and VASP's mean charges of an element differed by 0.01 e in the median, and by about 0.3 e at most, in perchlorates, where our DFT code's match a calculation with all the electrons."}, "notes": ["Sites are numbered by element in the order of the structure's list, and are given only where an element's atoms differ by 0.05 e or more.", "A Bader charge is not an oxidation state: in a salt it's usually smaller, and in an alloy it also counts how the atoms share the space.", "Our own script averages the atoms' charges, and gives any maximum of the density on a bond between two like atoms of a non-metal or metalloid to those atoms.", "The remaining notes are on the crystal's structure and ground state.", "The gap in r²SCAN is typically 20 to 30% too narrow, by our tests."], "structure": {"cell": {"a": 7.96, "b": 10.628, "c": 5.749, "beta": 118.08}, "sites": [["Zn", "4e", 0, 0.0795, 0.25], ["Se", "8f", 0.1524, 0.3566, 0.1242], ["O", "4e", 0, 0.4227, 0.25], ["O", "8f", 0.1481, 0.0663, 0.6627], ["O", "8f", 0.1908, 0.2091, 0.2336]], "relaxed_in": "r²SCAN", "starting_structure": "a guess, made by putting other elements into another crystal's structure, and relaxing or resizing it with learned potentials"}, "values": {"mean_charges_e": {"Zn": 1.46, "Se": 2.09, "O": -1.13}, "charges_of_unlike_sites_e": {"O1": -1.08, "O2": -1.15, "O3": -1.13}, "mean_basin_volumes_Å3": {"Zn": 9.0, "Se": 14.5, "O": 13.9}}, "ground_state": {"method": "r²SCAN", "program": "our DFT code", "energy_above_hull_meV_per_atom": 7, "magnetic_order": "none"}, "notes_on_the_results": {"notes": ["The remaining notes are on the crystal's structure and ground state.", "The crystal lies 7 meV per atom above another structure of this formula, one from the Materials Project in space group Pbcn."]}, "run_times": {"this_property": ["Our DFT code, r²SCAN single point with Bader charges (16 atoms, 180 k-points): 10 s on 16 vCPUs (AMD EPYC)."]}}